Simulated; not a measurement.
{"subject": "Segregation of F as an interstitial to the Σ5 (210)[001] symmetric tilt boundary of NiAl (CsCl type)", "series": ["Guests as interstitials at the Σ5 (210)[001] symmetric tilt boundary of NiAl (CsCl type), in which the guest changes", "F as an interstitial at the grain boundaries of NiAl (CsCl type), in which the boundary changes"], "method": "Plane-wave PAW r²SCAN, at a cutoff of 570 eV, with no spin–orbit coupling, zero-point energy or entropy. The periodic cell has 176 sites and one guest for every 0.73 nm² of the boundary, 8.6 Å from its images. Its size is fixed, and its second boundary, whose atoms are held, is 14.4 Å away. The learned potential PET-MAD proposed forms at the boundary from 66 starts. r²SCAN relaxed 8 of those forms, mostly the likeliest to be lowest. The perfect crystal, in a cell of 128 sites, was searched likewise. Throughout, the perfect crystal included, the guest is an added atom. It may prefer another sort of site, which isn't compared here. A guest beside a vacancy wasn't tried, and a large one may lie lower there. Relaxations ran to 0.015 eV/Å, looser than the program's default, on 5 k-points with a Gaussian smearing of 0.25 eV. Each energy is a single point on 27 k-points, at a smearing of 0.15 eV, with a search for lower electronic states, extrapolated to no smearing. In those the program solves a few k-points and interpolates to the rest, which isn't its default, and the search's trials take a coarser mesh. The other cells' meshes are about as dense. The other methods are such single points on r²SCAN's lowest structures, scaled to their own volume of NiAl: PBEsol (510 eV, lengths × 0.9993) and RPBE (510 eV, lengths × 1.0186). Neighbours are an element's atoms up to 1.25 times as far as its nearest. A Bader charge is left out where the program warned that the basins are ill-defined. A segregation energy is a form's energy less that of the guest's lowest form in the perfect crystal, so a negative one means that the boundary binds it. Whether the guest would dissolve or precipitate isn't tested.", "known_errors": "In our tests on 6 cases in conducting compounds, twice the area moved the lowest segregation energy by 0.03 eV on average (3% of the mean size, and at most 0.05 eV), and the change in the work of separation by 0.02 eV on average (2% of the mean size, and at most 0.03 eV). Harder searches on other potentials found a form over 0.05 eV lower, in the bulk or at the boundary, in 1 of 20 random cases, and on the faces in 1 of 20. The wider cells were of NiAl, RuAl and TiN, the searches were in those, ZrN and TaN, and neither had a silicide or an antisite. An added guest in a conducting compound has many forms. ", "lab_check": "Too few measurements could be compared to pass or fail our segregation energies in conducting compounds. Against the only one, a loosely measured free energy in NiAl, r²SCAN bound the guest too strongly, by 438% of the measured size.", "clean_boundary": {"method": "r²SCAN", "crystal": "CsCl type", "sigma": 5, "disorientation_deg": 36.87, "energy_J_m2": 1.189, "excess_volume_A": 0.34, "work_of_separation_J_m2": 3.28, "roomiest_hole_radius_A": 1.98, "roomiest_hole_radius_in_the_bulk_A": 1.6, "repeat_in_coincidence_cells": 1, "found_by": "A search of 932 trials on interatomic potentials, ranked by the learned PET-MAD, varied the grains' slide, the boundary's number of atoms and its repeat, at the crystal's composition. r²SCAN relaxed the lowest candidates, and this is the lowest of those that ended soundly, or the simplest that ties with it."}, "in_the_perfect_crystal": [{"form": "interstitial", "r²SCAN": {"nearest_site_of_the_clean_cell_A": 1.5, "guest_to_neighbours_A": {"Al": [1.78, 1.78], "Ni": [2.1, 2.11, 2.59, 2.6]}, "guest_Voronoi_volume_A3": 9.3, "largest_move_of_the_host_A": 0.37}}], "at_the_boundary": [{"form": "interstitial, 0.7 Å from the plane", "such_places_per_nm2": 10.91, "r²SCAN": {"nearest_site_of_the_clean_cell_A": 1.7, "guest_to_neighbours_A": {"Al": [1.9, 1.91, 1.92], "Ni": [2.55, 2.8, 2.86, 3.05]}, "guest_Voronoi_volume_A3": 10.9, "largest_move_of_the_host_A": 0.27, "guest_Bader_charge_e": -1.09, "segregation_energy_eV": -2.04}}, {"form": "interstitial, 0.4 Å from the plane", "such_places_per_nm2": 5.45, "r²SCAN": {"nearest_site_of_the_clean_cell_A": 1.61, "guest_to_neighbours_A": {"Al": [1.86, 1.96, 1.96], "Ni": [2.48, 2.74, 2.75]}, "guest_Voronoi_volume_A3": 10.8, "largest_move_of_the_host_A": 0.26, "guest_Bader_charge_e": -1.08, "segregation_energy_eV": -1.95}}, {"form": "interstitial, 2.1 Å from the plane", "such_places_per_nm2": 5.45, "r²SCAN": {"nearest_site_of_the_clean_cell_A": 1.45, "guest_to_neighbours_A": {"Al": [1.81, 1.81], "Ni": [2.17, 2.24, 2.34]}, "guest_Voronoi_volume_A3": 10.2, "largest_move_of_the_host_A": 0.39, "guest_Bader_charge_e": -1.02, "segregation_energy_eV": -0.99}}], "lowest_form": {"segregation_energy_eV": {"r²SCAN": -2.04, "PBEsol": -2.04, "RPBE": -1.9}, "agreement": "The methods agree on the sign. In r²SCAN, PBEsol and RPBE the boundary binds the guest. They span 0.14 eV, or 7% of the largest."}, "cohesion": {"method": "The cell is parted at the weakest cut that was found for the clean boundary (others may be as weak) by 13 Å of vacuum, with a dipole correction, and relaxed. The change in the work of separation is the guest's energy on the faces less that in its lowest form at the boundary (Rice and Wang's measure), so a positive one strengthens it and a negative one embrittles it. This is ideal brittle parting, with no plasticity, and it matters only as far as the guest gathers there. r²SCAN relaxed 3 of the potential's forms on the faces.", "lab_check": "Too few measurements could be compared to pass or fail our changes to cohesion in conducting compounds. r²SCAN had the right sign for 0 of 2 guests that mechanical tests find to strengthen NiAl's boundaries, or for 2 of 2 with the guest left where the cut finds it. No other compound was checked.", "with_the_guest_in_its_lowest_form_on_or_just_under_either_face": {"form": "added, 1.7 Å beyond the outermost plane of a face that ends in Al", "r²SCAN": {"guest_to_neighbours_A": {"Al": [1.67]}, "largest_move_of_the_host_A": 0.16, "guest_Bader_charge_e": -0.91, "change_in_work_function_eV": 0.61, "segregation_energy_eV": -4.91}, "change_in_work_of_separation_eV_per_guest": {"r²SCAN": -2.87, "PBEsol": -2.73, "RPBE": -2.88}, "at_this_coverage": {"r²SCAN": {"J_m2": -0.63, "percent_of_the_clean_work": -19.1}}, "agreement": "The methods agree on the sign. In r²SCAN, PBEsol and RPBE it lowers the work of separation of the boundary. They span 0.15 eV, or 5% of the largest."}, "with_the_guest_left_where_that_cut_finds_it": {"form": "added, 0.9 Å beyond the outermost plane of a face that ends in Al", "r²SCAN": {"guest_to_neighbours_A": {"Al": [1.79, 2.0]}, "largest_move_of_the_host_A": 0.29, "guest_Bader_charge_e": -0.97, "change_in_work_function_eV": 0.07, "segregation_energy_eV": -4.75}, "change_in_work_of_separation_eV_per_guest": {"r²SCAN": -2.72, "PBEsol": -2.64, "RPBE": -2.65}, "at_this_coverage": {"r²SCAN": {"J_m2": -0.59, "percent_of_the_clean_work": -18.1}}, "agreement": "The methods agree on the sign. In r²SCAN, PBEsol and RPBE it lowers the work of this parting, which isn't the easiest. They span 0.08 eV, or 3% of the largest."}}, "structure": {"about": "The lowest form at the boundary, relaxed in r²SCAN, in Å, from the guest outwards. The boundary is normal to z.", "cell": [[5.728, 6.404, 0.0], [-5.728, 6.404, 0.0], [0.0, 0.0, 28.848]], "atoms": "F 0.00 0.00 0.00; Al -0.78 0.65 -1.61; Al 0.62 1.06 1.46; Al 0.67 -1.80 0.04; Ni -0.96 -0.95 2.17; Al 2.18 0.59 -1.56; Ni 0.75 -1.30 -2.37; Al -2.31 1.03 1.32; Ni 0.74 2.55 -1.07; Al -2.36 -1.70 0.10; Ni 2.08 -0.90 2.04; Ni -0.83 2.94 0.95; Ni -2.16 -1.28 -2.27; Ni -2.24 2.45 -1.00; Ni -0.84 -3.40 0.97; Ni 2.00 2.92 0.96; Ni 0.71 1.26 -3.44; Ni -0.86 1.59 3.31; Al 3.46 1.01 1.24; Al 3.46 -1.63 0.11; Al -3.61 0.51 -1.40; Al 0.60 -2.79 2.76; Al 0.60 -0.27 3.96; Ni 2.07 -3.44 0.99; Ni 0.66 -4.01 -1.00; Ni 2.07 1.61 3.34; Al -0.75 -0.63 -4.13; Al -0.77 3.19 -2.79; Al -0.73 -3.19 -2.80; Ni -2.24 1.26 -3.46; Ni -3.71 -0.89 2.01; Ni 3.53 -1.31 -2.28; Al 0.60 3.59 2.76; Al -2.29 -2.84 2.78; Ni -2.17 -3.95 -1.02; Al -2.30 -0.26 4.00; Al 2.14 -0.63 -4.16; Al 2.10 -3.23 -2.80; Al 0.57 4.76 0.11; Al 2.15 3.21 -2.83; Al -2.24 3.59 2.77; Ni 3.60 1.27 -3.45; Al 4.97 0.51 -1.43; Ni -0.84 -2.17 4.66; Ni -3.72 1.64 3.31; Al 3.49 -0.27 3.96; Ni 4.92 -0.88 2.01; Ni 0.69 -2.56 -4.76; Ni 2.05 -2.16 4.64; Al -3.62 -0.66 -4.12; Al 0.59 -5.37 1.25; Ni 0.68 5.10 -2.27; Al -0.76 1.91 -5.37; Al 0.61 2.29 5.25; Ni -2.16 -2.56 -4.74; Ni -0.82 -4.79 3.29; Ni -0.82 0.39 5.87; Ni 0.68 0.02 -6.01; Al 2.13 1.92 -5.38; Ni 0.67 3.82 -4.72; Al -2.26 2.30 5.26; Ni 2.05 0.39 5.86; Ni 0.68 -5.17 -3.41; Ni -3.71 -2.17 4.65; Ni -0.81 4.24 4.64; Ni -2.20 0.01 -6.01; Ni -2.19 3.82 -4.73; Al -5.12 -0.26 3.96; Al 4.98 -0.66 -4.12; Al 0.60 -4.09 5.25; Al 3.48 2.30 5.26; Al 0.62 -1.53 6.54; Al -3.63 1.91 -5.38; Ni -3.70 0.41 5.88; Al -0.76 -1.91 -6.67; Ni 3.56 0.02 -6.02; Al -0.74 -4.48 -5.38; Al -2.26 -1.53 6.55; Al 2.11 -1.91 -6.68; Al 3.48 -1.53 6.55; Ni 4.91 0.40 5.87; Ni 0.67 2.56 -7.29; Ni -0.81 2.93 7.18; Al -3.62 -1.93 -6.66; Ni -5.05 0.00 -6.01; Al 0.62 1.02 7.80; Al -0.77 0.62 -7.92; Ni -0.82 -3.46 7.18; Ni 2.05 2.93 7.18; Ni -2.20 2.56 -7.29; Al -0.76 4.47 -6.66; Al -2.25 1.02 7.80; Al 0.61 4.87 6.55; Al 2.11 0.63 -7.92; Ni 2.05 -3.46 7.18; Ni 0.68 -3.83 -7.29; Ni -2.18 -3.84 -7.30; Ni -0.81 -0.91 8.45; Al 3.49 1.02 7.80; Ni 0.67 -1.30 -8.61; Al -3.63 0.62 -7.92; Ni 2.06 -0.91 8.45; Ni -2.20 -1.31 -8.61; Ni -3.67 -0.91 8.46; Al 4.97 0.63 -7.93; Ni 3.54 -1.30 -8.61; Al 0.62 -5.38 7.81; Al 0.63 -2.81 9.10; Al -0.77 3.19 -9.22; Al -2.24 -2.81 9.10; Al -0.77 -3.21 -9.22; Al 0.63 3.59 9.10; Ni -0.80 1.68 9.73; Ni 0.66 1.25 -9.82; Al 2.10 3.19 -9.22; Al 2.10 -3.21 -9.22; Ni 0.67 5.09 -8.61; Al -2.24 3.59 9.10; Ni 2.06 1.68 9.73; Ni -0.81 5.49 8.46; Ni -2.20 1.25 -9.82; Al 0.64 -0.25 10.33; Ni 3.53 1.25 -9.83; Ni -3.67 1.68 9.74; Al -0.77 -0.65 -10.51; Al -2.23 -0.25 10.33; Al 2.09 -0.64 -10.51; Ni -0.80 -4.72 9.73; Al 3.50 -0.25 10.33; Ni 0.66 -5.15 -9.82; Al -3.64 -0.64 -10.51; Ni -0.80 -2.13 11.04; Ni 2.07 -2.13 11.04; Ni 0.66 -2.52 -11.16; Al -5.09 -0.25 10.33; Al 4.96 -0.64 -10.51; Ni -2.21 -2.52 -11.16; Ni -3.66 -2.13 11.04; Ni 0.66 3.88 -11.16; Ni -0.80 4.27 11.04; Al -0.78 1.90 -11.69; Al 0.64 2.33 11.66; Ni -2.20 3.89 -11.16; Al 2.08 1.90 -11.69; Al -2.22 2.33 11.66; Ni -0.79 0.41 12.16; Ni 2.08 0.41 12.16; Al 0.64 -4.07 11.66; Al -3.64 1.90 -11.69; Al 3.50 2.33 11.66; Ni 0.65 -0.02 -12.44; Al -0.78 -4.50 -11.69; Ni -2.21 -0.02 -12.44; Ni -3.65 0.41 12.16; Ni 3.52 -0.02 -12.44; Al 0.64 -1.41 13.02; Ni 4.94 0.41 12.16; Al -2.22 -1.41 13.02; Al -0.79 -1.91 -13.19; Ni -5.08 -0.02 -12.44; Al 2.08 -1.91 -13.19; Al 3.51 -1.41 13.02; Ni 0.64 2.54 -13.47; Ni -0.79 3.09 13.43; Al -3.65 -1.91 -13.19; Ni -0.79 -3.32 13.43; Ni -2.22 2.54 -13.47; Ni 2.08 3.09 13.43; Al -0.79 4.49 -13.19; Al 0.64 5.00 13.02; Ni 2.08 -3.32 13.43; Ni 0.64 -3.86 -13.47; Ni -2.22 -3.86 -13.47; Al -0.79 0.76 -14.33; Al 2.08 0.76 -14.33; Al -3.65 0.76 -14.33; Al 4.94 0.76 -14.33"}, "run_times": ["relaxations with the learned potential PET-MAD, which propose the guest's sites, 4 runs (128 to 176 atoms): 148 to 368 s each on 16 vCPUs (AMD EPYC, Intel Xeon).", "r²SCAN relaxation, 6 runs (128 to 129 atoms): 193 to 303 s each on 8 vCPUs (AMD EPYC).", "r²SCAN single point, with a search for lower electronic states, in the DFT code (128 atoms): 37 s on one H100.", "r²SCAN single point, with a search for lower electronic states, in the DFT code (129 atoms): 38 s on one H200.", "PBEsol stresses of the perfect crystal, for its lattice, in the DFT code (2 atoms): 5 s on 16 vCPUs (AMD EPYC).", "PBEsol single point, with a search for lower electronic states, in the DFT code, 2 runs (128 to 129 atoms): 22 to 26 s each on one H200.", "RPBE stresses of the perfect crystal, for its lattice, in the DFT code (2 atoms): 7 s on 16 vCPUs (AMD EPYC).", "RPBE single point, with a search for lower electronic states, in the DFT code, 2 runs (128 to 129 atoms): 22 to 24 s each on one H100.", "r²SCAN relaxation, 15 runs (176 to 177 atoms): 128 to 395 s each on 16 vCPUs (AMD EPYC, Intel Xeon).", "r²SCAN single point, with a search for lower electronic states, in the DFT code, 4 runs (176 to 177 atoms): 979 to 2,782 s each on 16 vCPUs (AMD EPYC, AMD EPYC 9755, Intel Xeon).", "PBEsol single point, with a search for lower electronic states, in the DFT code, 2 runs (176 to 177 atoms): 497 to 500 s each on 16 vCPUs (AMD EPYC, Intel Xeon).", "RPBE single point, with a search for lower electronic states, in the DFT code, 2 runs (176 to 177 atoms): 519 to 557 s each on 16 vCPUs (AMD EPYC, Intel Xeon).", "r²SCAN single point, with a search for lower electronic states, in the DFT code, in which at least one calculation stopped for want of memory, 4 runs: 70 to 89 s each on 16 vCPUs (Intel Xeon).", "r²SCAN single point, with a search for lower electronic states, in the DFT code, 4 runs (176 to 177 atoms): 1,191 to 2,207 s each on 32 vCPUs (AMD EPYC, AMD EPYC 9755, Intel Xeon).", "PBEsol single point, with a search for lower electronic states, in the DFT code, in which at least one calculation stopped for want of memory, 3 runs: 113 to 295 s each on 16 vCPUs (AMD EPYC, Intel Xeon).", "PBEsol single point, with a search for lower electronic states, in the DFT code, 3 runs (176 to 177 atoms): 423 to 612 s each on 32 vCPUs (AMD EPYC, Intel Xeon).", "RPBE single point, with a search for lower electronic states, in the DFT code, in which at least one calculation stopped for want of memory, 3 runs: 85 to 124 s each on 16 vCPUs (AMD EPYC).", "RPBE single point, with a search for lower electronic states, in the DFT code, 3 runs (176 to 177 atoms): 475 to 959 s each on 32 vCPUs (AMD EPYC 9755, Intel Xeon)."]}